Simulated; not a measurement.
{"material": "A free film of polar orthorhombic (Pca2₁) Hf0.5Zr0.5O2 with (111) faces, 10 layers of cations thick, at its crystal's own lattice, with 4 × (H2O taken up) on each face of the cell, with 1 × (H⁺ taken off on the polarisation's positive face and H⁺ added on its negative one) in the cell", "series": ["A free film of polar orthorhombic (Pca2₁) Hf0.5Zr0.5O2 with (111) faces, at its crystal's own lattice, with 4 × (H2O taken up) on each face of the cell, with 1 × (H⁺ taken off on the polarisation's positive face and H⁺ added on its negative one) in the cell. What changes is the thickness.", "A free film of a compound in the phase polar orthorhombic (Pca2₁) with (111) faces, 10 layers of cations thick, at its crystal's own lattice, with 4 × (H2O taken up) on each face of the cell, with 1 × (H⁺ taken off on the polarisation's positive face and H⁺ added on its negative one) in the cell. What changes is the compound."], "method": "Plane-wave PAW DFT in VASP 6.6.1, with static nuclei and a 600 eV cutoff, on a neutral periodic film of Zr20Hf20O88H16 with 14 Å of vacuum and a dipole correction. It was cut from the crystal's r²SCAN+rVV10 structure (indexed on a cell of 5.248, 5.039 and 5.061 Å at 90.0°, 90.2° and 90.0°), with a face of 7.142 × 7.275 Å at 60.9°. Hf and Zr fill alternate planes, which cross the film. Energies are on a 1×2 k-mesh that is shifted off Γ. Levels are on a 2×2 one with Γ, which can miss a band's edge, and so are HSE06's energies, as differences from r²SCAN+rVV10's. One-shot HSE06 is HSE06's energy and levels on r²SCAN+rVV10's orbitals, without self-consistency. There is no vibrational energy, substrate or electrode. The learned potential PET-MAD, with an electrostatic term of ours, relaxed 1485 arrangements of a face on 1 cut of the crystal, with the inside held, and then 48 whole films. It also relaxed 4 starts made from the forms that like films take at another thickness or strain, in a smaller cell or in a like compound, or from its own with Hf and Zr exchanged. With steps from PET-MAD, r²SCAN+rVV10 relaxed 6 structures, and this is the lowest that keeps the phase. The others ended +0.00, +0.04, +0.08, +0.08 and +0.09 eV from it. No larger cell was searched, and no other phase unless this film or a like one fell into it. Every atom was free, with no symmetry. The other functionals' values are single points on that structure and on its crystal's. By our own marks, a film keeps its phase if at most a twentieth of its middle layers' bonds break, as few are new, and as vectors they lie within 0.35 Å of the crystal's on average. A bond that moves by over 1.2 Å counts as broken.", "known_errors": ["We have no measured energy for this sort of ending.", "The crystals' ionisation energies in HSE06, one-shot or self-consistent, against 9 from photoemission on oxides and GaN: 7% off on average (our mark is 10%), and 3 are too large in size; the changes between them are 71% off (mark 50%), and 24 of 27 go the right way. This missed our marks.", "A search with twice the effort, from another seed, found a lower form, by over 0.02 J/m², in 3 of 34 films with an ending or moved ions that keep their phase. The largest gain was 0.09 J/m², or 8% of their mean surface energy.", "The records give the forms so found, but a film with no such start may have missed as much.", "With hydrogen on the faces, the levels depend on which of several nearly tied arrangements is lowest. In 33 of our first 94 watered films with several forms, those within 0.1 eV of each other differed by over 0.5 eV in the vacuum's step, and by up to 1.9 eV, or 30% of an ionisation energy.", "In PBEsol, Quantum ESPRESSO's energies for each area differ from VASP's by 1.1% on average, in 82 of our bare films.", "On average over the 306 of our bare Hf0.5Zr0.5O2 films that had both, one-shot HSE06 differs from self-consistent HSE06 by 0.2% in the energy for each area, +0.05 eV (+0.6%) in the ionisation energy and +0.13 eV (+2.4%) in the gap."], "doubts": ["Some of these results are doubtful; see the notes after them."], "thickness_at_the_crystal's_density_nm": 2.95, "r²SCAN+rVV10_phase": "Of the 137 bonds that its middle has as cut, it has broken 0, and it has made 0 new. As vectors they lie 0.02 Å from the crystal's. The coordination there is 6.8. So it keeps its phase.", "energies": {"about": "The film's energy over that of its crystal and the gases, for the area of its two faces, so it's their mean. The cell takes up 8 H2O, as free molecules at 0 K.", "surface_energy_J_per_m2": {"r²SCAN+rVV10": -0.304, "r²SCAN": -0.326, "PBEsol": -0.398, "LDA": -0.736, "one-shot HSE06": -0.167}, "the_compound's_usual_phase": "monoclinic (P2₁/c)", "the_film's_energy_over_that_phase's_crystal_and_the_gases_meV_per_cation": {"r²SCAN+rVV10": -4.3, "r²SCAN": 8.4, "PBEsol": -1.2, "LDA": -60.9, "one-shot HSE06": 42.5}, "its_own_crystal's_part_of_that_meV_per_cation": {"r²SCAN+rVV10": 38.7, "r²SCAN": 54.6, "PBEsol": 55.2, "LDA": 43.3, "one-shot HSE06": 66.1}, "coverage": "8.81 × (H2O taken up) per nm²", "energy_of_the_change_from_the_bare_film_eV": {"for": "the whole cell", "r²SCAN+rVV10": -12.023, "r²SCAN": -10.672, "PBEsol": -10.743, "LDA": -14.051, "one-shot HSE06": -9.031, "methods_agree_on_the_sign": "yes"}}, "r²SCAN+rVV10_stress": {"about": "The film's stress beyond its crystal's, as the mean of its two faces. It's positive where a face would shrink, and x is along the cell's first axis.", "surface_stress_N_per_m": {"xx": 1.7, "yy": 0.92, "xy": -0.09}}, "r²SCAN+rVV10_polarisation": {"the_crystal's_bound_charge_by_formal_charges": "0.87 e on each face of the cell (31 μC/cm²), positive on the bottom", "opposite_charge_of_the_moved_ions_e": 1, "cations'_mean_shift_against_the_anions_along_x_y_and_the_normal_A": {"in_the_crystal": [0.204, -0.127, -0.16], "in_the_film's_middle": [0.205, -0.129, -0.178]}, "about_that_shift": "The film's is the crystal's, plus the mean change in each middle cation's offset from the centre of the 8 anions that are its nearest in the unstrained crystal.", "that_shift_in_the_middle_along_the_crystal's_as_percent_of_it": 104}, "levels_eV": {"the_top's_vacuum_over_the_bottom's": {"r²SCAN+rVV10": -0.84, "r²SCAN": -0.85, "PBEsol": -0.77, "LDA": -0.74}, "about_the_edges": "Against the vacuum beside each face. The film's own edges are its last filled and first empty levels, wherever in the film they lie. The crystal's edges are those of the bulk, placed by the mean potential at the middle layers' cations, so they leave out surface states and confinement.", "the_film's_own_edges": {"r²SCAN+rVV10": {"top": {"ionisation_energy": 4.89, "electron_affinity": 0.69}, "bottom": {"ionisation_energy": 5.74, "electron_affinity": 1.54}, "gap": 4.21}, "one-shot HSE06": {"top": {"ionisation_energy": 5.65, "electron_affinity": 0.51}, "bottom": {"ionisation_energy": 6.5, "electron_affinity": 1.36}, "gap": 5.14}}, "the_crystal's_edges": {"r²SCAN+rVV10": {"top": {"ionisation_energy": 5.04, "electron_affinity": 0.49}, "bottom": {"ionisation_energy": 5.89, "electron_affinity": 1.34}, "gap": 4.55}, "one-shot HSE06": {"top": {"ionisation_energy": 5.78, "electron_affinity": 0.01}, "bottom": {"ionisation_energy": 6.63, "electron_affinity": 0.86}, "gap": 5.78}}, "change_in_the_crystal's_ionisation_energy_from_the_bare_film_as_the_faces'_mean": {"r²SCAN+rVV10": -1.84, "one-shot HSE06": -1.84, "methods_agree_on_the_sign": "yes"}}, "r²SCAN+rVV10_structure": {"about": "Coordinations are Hoppe's effective ones, with their weighted bond lengths. An anion's charge is Bader's, with its hydrogens'. A face's anions are those down to 1.2 Å under its outer layer of cations.", "space_group_within_0.05_A": "P1", "its_cut_leaves_two_like_faces": false, "the_crystal": {"coordination": 6.8, "bond_A": 2.139, "bader_charge_e": 2.67, "anions": ["4 O on 3 cations at 2.11 Å, -1.33 e", "4 O on 4 cations at 2.18 Å, -1.35 e"]}, "layers_of_cations_from_the_top": {"coordination": [6.7, 6.7, 6.8, 6.8, 6.8, 6.8, 6.8, 6.8, 6.8, 6.9], "bond_A": [2.141, 2.139, 2.14, 2.14, 2.14, 2.14, 2.14, 2.14, 2.142, 2.163], "bader_charge_e": [2.67, 2.67, 2.67, 2.67, 2.67, 2.67, 2.67, 2.67, 2.68, 2.67]}, "spacings_between_them_A": [2.94, 2.947, 2.949, 2.949, 2.948, 2.948, 2.947, 2.94, 2.933], "their_changes_from_the_crystal's_percent": [-0.3, -0.1, 0.0, 0.0, 0.0, 0.0, -0.1, -0.3, -0.5], "each_face's_anions_and_any_foreign_ones_inside": {"top": ["4 O on 3 cations at 2.12 Å, -1.32 e", "2 O on 4 cations at 2.17 Å, -1.34 e", "1 OH on 1 cation at 2.19 Å, -0.69 e", "2 OH on 2 cations at 2.21 Å, -0.70 e", "1 OH2 on 0 cations, -0.02 e", "2 OH2 on 1 cation at 2.32 Å, +0.01 e"], "bottom": ["3 O on 3 cations at 2.13 Å, -1.31 e", "2 O on 4 cations at 2.20 Å, -1.34 e", "1 OH on 1 cation at 2.19 Å, -0.72 e", "3 OH on 2 cations at 2.25 Å, -0.70 e", "1 OH on 3 cations at 2.29 Å, -0.69 e", "1 OH2 on 1 cation at 2.38 Å, +0.00 e"]}, "cell_A": [[7.142, 0.0, 0.0], [3.541, 6.355, 0.0], [0.0, 0.0, 47.9]], "fractional_positions": {"H": "0.4111 0.0043 0.8541; 0.3132 0.0213 0.8231; 0.6383 0.7403 0.8216; 0.5282 0.1358 0.8163; 0.8708 0.6348 0.8104; 0.0055 0.1804 0.8098; 0.5149 0.3466 0.8020; 0.0164 0.9152 0.7970; 0.3641 0.7056 0.7951; 0.9596 0.1249 0.1719; 0.5225 0.5670 0.1701; 0.7700 0.9033 0.1666; 0.8364 0.4397 0.1642; 0.0281 0.6048 0.1572; 0.6255 0.2491 0.1505; 0.2264 0.6296 0.1459", "O": "0.4513 0.9827 0.8347; 0.7490 0.6109 0.8126; 0.1411 0.0655 0.8037; 0.5953 0.1921 0.8034; 0.9587 0.8381 0.7865; 0.4248 0.5796 0.7837; 0.0245 0.4488 0.7735; 0.5049 0.9110 0.7713; 0.8295 0.2472 0.7633; 0.3813 0.2799 0.7491; 0.8384 0.7627 0.7410; 0.2035 0.8623 0.7403; 0.6212 0.5462 0.7249; 0.1026 0.2443 0.7181; 0.6917 0.1282 0.7154; 0.1759 0.5817 0.7114; 0.5031 0.9275 0.7014; 0.0349 0.9513 0.6867; 0.4980 0.4488 0.6805; 0.8732 0.5418 0.6783; 0.2869 0.2272 0.6622; 0.7547 0.9326 0.6563; 0.3514 0.8144 0.6543; 0.8389 0.2646 0.6512; 0.1604 0.6121 0.6406; 0.6947 0.6319 0.6253; 0.1553 0.1297 0.6185; 0.5339 0.2269 0.6166; 0.9442 0.9090 0.6008; 0.4130 0.6171 0.5953; 0.0114 0.4966 0.5928; 0.4978 0.9482 0.5894; 0.8208 0.2947 0.5788; 0.3544 0.3156 0.5637; 0.8150 0.8118 0.5570; 0.1928 0.9098 0.5551; 0.6028 0.5918 0.5394; 0.0726 0.3001 0.5336; 0.6712 0.1792 0.5312; 0.1574 0.6313 0.5279; 0.4800 0.9778 0.5173; 0.0140 0.9986 0.5021; 0.4747 0.4948 0.4954; 0.8517 0.5929 0.4935; 0.2622 0.2749 0.4778; 0.7321 0.9831 0.4720; 0.3307 0.8621 0.4696; 0.8168 0.3142 0.4663; 0.1394 0.6607 0.4558; 0.6733 0.6816 0.4406; 0.1341 0.1777 0.4339; 0.5109 0.2759 0.4320; 0.9215 0.9575 0.4163; 0.3907 0.6667 0.4105; 0.9902 0.5451 0.4081; 0.4761 0.9971 0.4047; 0.7985 0.3437 0.3944; 0.3328 0.3647 0.3790; 0.7937 0.8603 0.3723; 0.1688 0.9598 0.3704; 0.5793 0.6400 0.3549; 0.0491 0.3514 0.3491; 0.6504 0.2276 0.3466; 0.1351 0.6806 0.3431; 0.4581 0.0270 0.3331; 0.9921 0.0491 0.3174; 0.4539 0.5423 0.3108; 0.8225 0.6456 0.3088; 0.2359 0.3220 0.2937; 0.7063 0.0379 0.2875; 0.3119 0.9110 0.2853; 0.7953 0.3635 0.2814; 0.1140 0.7130 0.2738; 0.6528 0.7362 0.2553; 0.1131 0.2281 0.2492; 0.4684 0.3346 0.2478; 0.8885 0.0033 0.2318; 0.3393 0.7510 0.2295; 0.9796 0.6022 0.2244; 0.4520 0.0489 0.2189; 0.7508 0.4110 0.2172; 0.3104 0.4175 0.1940; 0.7694 0.9106 0.1867; 0.0821 0.0627 0.1849; 0.4464 0.7082 0.1782; 0.9066 0.5066 0.1740; 0.6891 0.2878 0.1654; 0.0844 0.7071 0.1536", "Hf": "0.7060 0.5828 0.7637; 0.6938 0.0586 0.7601; 0.3694 0.2595 0.7013; 0.3533 0.7521 0.6998; 0.0283 0.9445 0.6400; 0.0143 0.4319 0.6378; 0.6870 0.6263 0.5785; 0.6747 0.1147 0.5762; 0.3467 0.3098 0.5170; 0.3341 0.7977 0.5146; 0.0062 0.9924 0.4554; 0.9935 0.4807 0.4531; 0.6653 0.6754 0.3939; 0.6530 0.1632 0.3916; 0.3249 0.3581 0.3325; 0.3123 0.8469 0.3300; 0.9846 0.0388 0.2704; 0.9721 0.5332 0.2692; 0.6451 0.7214 0.2096; 0.6268 0.2214 0.2080", "Zr": "0.1846 0.1272 0.7602; 0.1675 0.6072 0.7554; 0.8452 0.8044 0.6968; 0.8358 0.2930 0.6961; 0.5045 0.4865 0.6363; 0.4935 0.9757 0.6338; 0.1640 0.1701 0.5744; 0.1535 0.6592 0.5725; 0.8238 0.8527 0.5129; 0.8128 0.3419 0.5108; 0.4831 0.5358 0.4513; 0.4723 0.0250 0.4494; 0.1423 0.2188 0.3898; 0.1316 0.7079 0.3877; 0.8025 0.9029 0.3282; 0.7916 0.3899 0.3262; 0.4641 0.5851 0.2672; 0.4504 0.0733 0.2647; 0.1182 0.2941 0.2073; 0.1337 0.7564 0.2016"}}, "notes_on_the_results": {"doubts": ["Some of its molecules are on no cation, and can turn at little cost, so its levels and the vacuum's step are those of just one of many nearly tied arrangements."]}, "run_times": ["a crystal's r²SCAN+rVV10 relaxation in VASP, with steps from PET-MAD, 2 runs (12 atoms): 255 to 281 s each on 16 vCPUs (AMD EPYC, Intel Xeon).", "a search of the faces with the learned potential PET-MAD, 5 runs (120 to 144 atoms): 353 to 1,877 s each on 16 vCPUs (AMD EPYC, Intel Xeon).", "a film's r²SCAN+rVV10 relaxation in VASP, with steps from PET-MAD, 18 runs (120 to 144 atoms): 951 to 15,457 s each on 32 vCPUs (AMD EPYC, Intel Xeon).", "relaxations with the learned potential PET-MAD, 4 runs (120 to 144 atoms): 57 to 172 s each on 8 vCPUs (AMD EPYC, Intel Xeon).", "a film's single points in VASP, in r²SCAN+rVV10, r²SCAN, PBEsol and the LDA, with Bader's charges by critic2, 2 runs (120 to 144 atoms): 5,016 to 5,381 s each on 32 vCPUs (AMD EPYC).", "a film's one-shot HSE06 single point in VASP, after one in r²SCAN+rVV10, 2 runs (120 to 144 atoms): 4,836 to 9,034 s each on 32 vCPUs (AMD EPYC, Intel Xeon).", "a crystal's single points in VASP, in r²SCAN+rVV10, r²SCAN, PBEsol and the LDA, with Bader's charges by critic2 (12 atoms): 248 s on 8 vCPUs (AMD EPYC).", "a crystal's one-shot HSE06 single point in VASP, after one in r²SCAN+rVV10, 3 runs (12 atoms): 174 to 248 s each on 8 vCPUs (AMD EPYC).", "a crystal's single points in VASP, in r²SCAN+rVV10, r²SCAN, PBEsol and the LDA, with Bader's charges by critic2, 2 runs (12 atoms): 169 to 322 s each on 16 vCPUs (AMD EPYC).", "a molecule's r²SCAN+rVV10 relaxation in VASP, and its single points in the other functionals (3 atoms): 457 s on 16 vCPUs (AMD EPYC)."]}